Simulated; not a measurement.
{"reaction": "[Co(H₂O)₆]²⁺ + C₄H₄NO₂⁻ ⇌ [Co(C₄H₄NO₂)(H₂O)₅]⁺ + H₂O", "what": "Binding of C₄H₄NO₂⁻, to give Co(II) with 1 × succinimidate, at a net charge of +1", "ligand": {"name": "succinimidate", "as_a_neutral_molecule": "C₄H₅NO₂", "SMILES_without_its_movable_protons,_and_with_its_donors_numbered": "[O:2]=C1CCC(=[O:3])[N-:1]1"}, "about": "An equilibrium in water at 25 °C and infinite dilution, of the sort that decides what wet etches, cleans and polishes dissolve and keep in solution. A complex here has one central atom, and is given in its lowest form found, with whatever number of bound waters that has. Ions and ligands are crossed to fill series, so many of these species would really precipitate, polymerise or react further, or form too slowly to be seen, and none of that is considered.", "series": ["Binding of C₄H₄NO₂⁻, to give M(II) with 1 × succinimidate, at a net charge of +1", "Binding of L, with a charge of −1, to give Co(II) with 1 × L, at a net charge of +1", "Binding of C₄H₄NO₂⁻, to give Co(II) with n × succinimidate, at a net charge of +2 − n"], "method": {"solvent": "There are two models of the water, both inside a continuum. The fuller one gives each solute 12 explicit outer waters, beyond any that are bound to its centre. The other has no outer waters. The continuum has no hydrogen bonds, and hydrates small or highly charged ions too weakly, so without outer waters a reaction that neutralises charge is often too favourable by many powers of ten.", "structures": "The learned potential OrbMol-v2, with a cheap continuum and corrections from DFT, searched the number of bound waters, the donors, the protons' places, the shape and the conformation. The lowest forms were then relaxed in B3LYP-D4 by PySCF, in C-PCM water with SMD's radii, with def2-SVP on H to F, def2-TZVP on heavier atoms (less the main groups' f functions), and diffuse functions on N, chalcogens and halogens. They were ranked by their free energy in ωB97M-V, the main method, less 8 kJ/mol for each bound water, which is our estimate of its gain from outer waters. The lowest was given outer waters, as were any close second and any likely form with one or two more bound waters, which may last only among outer ones. The lowest of those was then taken, by that method and the potential's vibrations, or by DFT's own where those were in doubt. It's used in every method. The model with no outer waters uses the form from which that cluster was begun, which needn't be its own lowest. Except under its clusters, a species is described below as it is with no outer waters.", "outer_waters": "The learned potential searched about 250 arrangements of the outer waters on that form, and B3LYP-D4 relaxed the whole of the likeliest cluster in which the solute keeps its protons and ligands. Its vibrations are from one-sided differences of DFT's forces, less the potential's estimate of their anharmonic error. A solute X has the chemical potential of X(H₂O)₁₂, less that of (H₂O)₁₂ at a twelfth of the liquid's concentration. One minimum so stands for the liquid's many arrangements. Bound waters may come off as it relaxes, which leaves more than 12 outer ones, and those further ones are subtracted at water's own chemical potential. The solute's conformation isn't searched again among the waters, so it may keep an inner hydrogen bond that they would really open. A free ligand, or an ion with only water's ligands, usually has the mean of two or three independent searches. Any CCSD(T) value with outer waters is ωB97M-V's, plus what CCSD(T) changes in the reaction without them, in which each proton is for this counted as H₃O⁺ less H₂O. There is none if a species has another form among the waters.", "free_energies": "All methods share the terms for nuclear motion: a rigid rotor with B3LYP-D4's unscaled harmonic vibrations, from differences of its forces, with Grimme's free-rotor entropy for modes under about 100 cm⁻¹. Small imaginary wavenumbers, which waters' nearly free turns often give, count as real. The terms include the spin's multiplicity and the symmetry number, which for a complex and its clusters is that of its donors on the nearest ideal polyhedron, halved if it's chiral and its ligand isn't. A linear complex has the whole molecule's, if that is larger. Other forms, conformers and orbital degeneracy aren't counted. Solutes are at 1 mol/L, and water is the pure liquid.", "energies": "Final energies are single points by PySCF, in the def2-TZVPD basis with density fitting, in SMD's continuum of water at 25 °C, with SMD18's radii for Br and I and at least 2 Å for each metal. Elements past Kr have def2's scalar-relativistic core potentials, and there is no other relativity, no spin–orbit coupling and no counterpoise correction. The second continuum is C-PCM, with 1.2 times the van der Waals radii (1.32 Å for H, and at least 2.4 Å for metals) and no surface tensions. The values in a vacuum are on the same structures. There most ions with two or more negative charges don't bind their last electrons, which only the basis holds in. Open shells are unrestricted. Several fillings of the centre's open shell were tried where its levels lie close.", "water": "With outer waters, a water molecule's chemical potential is the step from (H₂O)₁₂ to (H₂O)₁₃, by the means of about 16 searches of each. Without them, it's that of one molecule in the continuum, at 55.34 mol/L.", "properties": "Charges, spins and Wiberg's bond orders are of ωB97M-V's orbitals in SMD, in intrinsic atomic orbitals that are built on the free atoms' Hartree–Fock orbitals. The frontier levels are that calculation's too, where the lowest empty one is often a diffuse state, and the dipole is about the centre of mass.", "tests": "Of 464 species that were searched again with twice the starts, 13 came out over 14 kJ/mol lower with outer waters, which is 2.5 powers of ten in a constant, and 13 as much higher. The largest fall was 25 kJ/mol. Of 925 searches of outer waters on ions that had several, 1 ended over 25 kJ/mol above their middle one, or the lower of two. Such a stray is left out, but wouldn't be noticed in a complex with a ligand, which nearly always has only one. In 189 reactions with no outer waters, ωB97M-V/def2-QZVPPD was 2.9 kJ/mol from the main method on average (4.2% of their free energies' mean size). In 189 reactions with no outer waters, ωB97M-V by Psi4 was 0.9 kJ/mol from the main method on average (1.3% of their free energies' mean size).", "runs": "The runs below include those on rival forms, whose warnings needn't apply to the forms that are used."}, "doubts": ["Some of these results are doubtful; see the notes after them."], "results": [{"model": "with 12 outer waters", "equation": "[Co(H₂O)₆]²⁺ + C₄H₄NO₂⁻ ⇌ [Co(C₄H₄NO₂)(H₂O)₅]⁺ + H₂O", "known_error": "Against 553 binding constants that were measured, or follow from measured constants, ωB97M-V's values with 12 outer waters were 2.5 powers of ten off on average (50% of their mean size), with a mean error of +1.8. The other methods' average misses were: PBE0-D3(BJ) 3.3, r²SCAN-D4 2.9, CCSD(T) 2.5 (on 131). Between like-charged cases that differ only in the ion or the ligand, the 2741 changes were off by 67% of their measured mean size, and 92% of the 1754 of a power of ten or more had the right sign. Within one oxidation state, the 2708 changes were off by 67% of their measured mean size, and 92% of the 1736 of a power of ten or more had the right sign. The check of ωB97M-V, whose marks were 2 powers of ten, 50% and 85%, was missed. For the 270 with a ligand that we class, like this one, as binding by one donor, the mean error was +0.3, with a standard deviation of 1.9. For the 137 with this case's charges, the mean error was +1.3, with a standard deviation of 2.0. For the 52 with this ion, the mean error was +2.8, with a standard deviation of 2.4. Too few have this ligand to give an error for those.", "scatter": "Independent searches of one solute's outer waters scatter by about 6 kJ/mol, which here is a standard deviation of about 1.3 in the value.", "log₁₀ K of binding": {"ωB97M-V": 7.4, "PBE0-D3(BJ)": 9.1, "r²SCAN-D4": 8.7}, "agreement": "The 3 methods agree in sign, and span 1.7, or 23% of ωB97M-V's value. They share the structures and the model of the water, whose errors aren't in that spread."}, {"model": "with no outer waters", "equation": "[Co(H₂O)₆]²⁺ + C₄H₄NO₂⁻ ⇌ [Co(C₄H₄NO₂)(H₂O)₅]⁺ + H₂O", "known_error": "Against 553 binding constants that were measured, or follow from measured constants, ωB97M-V's values with no outer waters were 9.3 powers of ten off on average (185% of their mean size), with a mean error of +9.3. The other methods' average misses were: PBE0-D3(BJ) 10.0, r²SCAN-D4 10.1, LC-ωPBE-D3(BJ) 10.4, CCSD(T) 9.1 (on 188). Between like-charged cases that differ only in the ion or the ligand, the 2741 changes were off by 121% of their measured mean size, and 93% of the 1754 of a power of ten or more had the right sign. Within one oxidation state, the 2708 changes were off by 120% of their measured mean size, and 93% of the 1736 of a power of ten or more had the right sign. The check of ωB97M-V, whose marks were 2 powers of ten, 50% and 85%, was missed. For the 270 with a ligand that we class, like this one, as binding by one donor, the mean error was +6.9, with a standard deviation of 5.1. For the 137 with this case's charges, the mean error was +7.7, with a standard deviation of 4.2. For the 52 with this ion, the mean error was +7.8, with a standard deviation of 5.1. Too few have this ligand to give an error for those.", "log₁₀ K of binding": {"ωB97M-V": 9.7, "PBE0-D3(BJ)": 10.9, "r²SCAN-D4": 11.0, "LC-ωPBE-D3(BJ)": 10.8}, "agreement": "The 4 methods agree in sign, and span 1.3, or 13% of ωB97M-V's value. They share the structures and the model of the water, whose errors aren't in that spread.", "in_another_continuum": {"ωB97M-V in C-PCM": 15.4}}], "free_energy's_parts_kJ_per_mol": {"ωB97M-V energy in a vacuum": -930.8, "ωB97M-V SMD solvation": 849.6, "B3LYP-D4 nuclear motion, with spin and symmetry": 25.6, "total with no outer waters": -55.6, "ωB97M-V change to the model with outer waters": 13.2, "total with 12 outer waters": -42.4}, "species": [{"species": "[Co(H₂O)₆]²⁺", "spin": "quartet", "spins_tried": ["quartet"], "ωB97M-V_⟨S²⟩": 3.754, "coordination_number": 6, "shape": "octahedral", "bonds_to_the_centre": [{"donor": "H₂O", "B3LYP-D4_lengths_Å": [2.112, 2.113, 2.113, 2.126, 2.126, 2.126], "ωB97M-V_bond_orders": [0.16, 0.16, 0.16, 0.16, 0.16, 0.16]}], "ωB97M-V_charges_e": {"Co": 1.44, "H₂O, on average": 0.09}, "ωB97M-V_spin_on_the_centre": 2.8, "most_positive_proton": {"on": "O", "ωB97M-V_charge_e": 0.436, "B3LYP-D4_bond_length_Å": 0.971}, "ωB97M-V_levels_eV": {"highest filled": -10.672, "lowest empty": 0.311}, "ωB97M-V_dipole_D": 8.37, "ωB97M-V_SMD_solvation_energy_kJ_per_mol": -928.8, "B3LYP-D4_zero_point_energy_kJ_per_mol": 384.8, "B3LYP-D4_symmetric_stretch_of_the_bonds_to_the_centre_cm⁻¹": 346, "symmetry_number": 24, "searched": {"relaxations by the learned potential": 396, "constitutions ranked by DFT": 13, "forms that DFT began to relax": 12}, "other_forms": [{"form": "[Co(H₂O)₅]²⁺", "spin": "quartet", "shape": "trigonal bipyramidal", "donors": {"H₂O": 5}, "free_energy_above_it_with_no_outer_waters_kJ_per_mol": {"ωB97M-V": 27.5, "PBE0-D3(BJ)": 23.6, "r²SCAN-D4": 29.8, "LC-ωPBE-D3(BJ)": 21.7}}], "its_clusters_with_outer_waters": [{"hydrogen_bonds_given_to_the_outer_waters": 12, "hydrogen_bonds_taken_from_them": 6, "ωB97M-V_charge_on_them_e": 0.52, "B3LYP-D4_bonds_to_the_centre_Å": {"H₂O": [2.138, 2.142, 2.143, 2.153, 2.156, 2.156]}, "ωB97M-V_chemical_potential_less_that_with_no_outer_waters_kJ_per_mol": -12.3}, {"hydrogen_bonds_given_to_the_outer_waters": 12, "hydrogen_bonds_taken_from_them": 3, "ωB97M-V_charge_on_them_e": 0.63, "B3LYP-D4_bonds_to_the_centre_Å": {"H₂O": [2.072, 2.134, 2.137, 2.148, 2.15, 2.172]}, "ωB97M-V_chemical_potential_less_that_with_no_outer_waters_kJ_per_mol": -23.4}, {"hydrogen_bonds_given_to_the_outer_waters": 12, "hydrogen_bonds_taken_from_them": 4, "ωB97M-V_charge_on_them_e": 0.59, "B3LYP-D4_bonds_to_the_centre_Å": {"H₂O": [2.073, 2.13, 2.151, 2.156, 2.162, 2.167]}, "ωB97M-V_chemical_potential_less_that_with_no_outer_waters_kJ_per_mol": -14.9}]}, {"species": "C₄H₄NO₂⁻", "spin": "singlet", "ωB97M-V_most_negative_donor's_charge_e": -0.7, "ωB97M-V_levels_eV": {"highest filled": -9.296, "lowest empty": 1.234}, "ωB97M-V_dipole_D": 8.16, "ωB97M-V_SMD_solvation_energy_kJ_per_mol": -280.3, "B3LYP-D4_zero_point_energy_kJ_per_mol": 205.7, "symmetry_number": 2, "searched": {"relaxations by the learned potential": 132, "constitutions ranked by DFT": 1, "forms that DFT began to relax": 1}, "its_clusters_with_outer_waters": [{"hydrogen_bonds_given_to_the_outer_waters": 0, "hydrogen_bonds_taken_from_them": 6, "ωB97M-V_charge_on_them_e": -0.41, "ωB97M-V_chemical_potential_less_that_with_no_outer_waters_kJ_per_mol": -4.5}, {"hydrogen_bonds_given_to_the_outer_waters": 0, "hydrogen_bonds_taken_from_them": 6, "ωB97M-V_charge_on_them_e": -0.41, "ωB97M-V_chemical_potential_less_that_with_no_outer_waters_kJ_per_mol": -7.5}, {"hydrogen_bonds_given_to_the_outer_waters": 0, "hydrogen_bonds_taken_from_them": 6, "ωB97M-V_charge_on_them_e": -0.41, "ωB97M-V_chemical_potential_less_that_with_no_outer_waters_kJ_per_mol": -3.2}]}, {"species": "[Co(C₄H₄NO₂)(H₂O)₅]⁺", "spin": "quartet", "spins_tried": ["quartet"], "ωB97M-V_⟨S²⟩": 3.755, "coordination_number": 6, "shape": "octahedral", "opposite_each_other": ["H₂O and H₂O", "H₂O and H₂O", "H₂O and amide N of C₄H₄NO₂"], "bonds_to_the_centre": [{"donor": "amide N of C₄H₄NO₂", "B3LYP-D4_lengths_Å": [2.119], "ωB97M-V_bond_orders": [0.23]}, {"donor": "H₂O", "B3LYP-D4_lengths_Å": [2.121, 2.127, 2.141, 2.158, 2.159], "ωB97M-V_bond_orders": [0.16, 0.16, 0.15, 0.14, 0.14]}], "ωB97M-V_charges_e": {"Co": 1.41, "C₄H₄NO₂": -0.65, "H₂O, on average": 0.05}, "ωB97M-V_spin_on_the_centre": 2.79, "most_positive_proton": {"on": "O", "ωB97M-V_charge_e": 0.432, "B3LYP-D4_bond_length_Å": 0.971}, "ωB97M-V_levels_eV": {"highest filled": -9.913, "lowest empty": 0.513}, "ωB97M-V_dipole_D": 10.83, "ωB97M-V_SMD_solvation_energy_kJ_per_mol": -328.7, "B3LYP-D4_zero_point_energy_kJ_per_mol": 535.2, "symmetry_number": 4, "searched": {"relaxations by the learned potential": 220, "constitutions ranked by DFT": 19, "forms that DFT began to relax": 9}, "other_forms": [{"form": "[Co(C₄H₄NO₂)(H₂O)₄]⁺", "spin": "quartet", "shape": "trigonal bipyramidal", "donors": {"amide N of C₄H₄NO₂": 1, "H₂O": 4}, "free_energy_above_it_with_no_outer_waters_kJ_per_mol": {"ωB97M-V": 19.5, "PBE0-D3(BJ)": 15.1, "r²SCAN-D4": 20.2, "LC-ωPBE-D3(BJ)": 13.4}}], "B3LYP-D4_harmonic_wavenumbers_cm⁻¹": "26 44 69 85 88 98 104 112 114 122 133 140 148 169 179 231 238 246 255 279 301 327 334 380 385 401 412 418 469 523 540 550 566 574 590 597 604 663 690 828 886 902 938 1015 1016 1020 1145 1223 1267 1269 1315 1385 1395 1406 1567 1576 1579 1583 1592 1615 1720 3070 3075 3120 3129 3130 3165 3749 3752 3754 3797 3802 3827 3829 3829", "B3LYP-D4_atoms_Å": "Co 0.000 0.000 0.000; O -2.306 1.920 -1.577; C -2.496 0.705 -1.749; C -3.642 0.139 -2.564; C -3.418 -1.369 -2.492; C -2.177 -1.499 -1.629; O -1.664 -2.586 -1.320; N -1.699 -0.279 -1.235; H -4.593 0.470 -2.119; H -3.596 0.551 -3.584; H -4.242 -1.922 -2.018; H -3.225 -1.837 -3.469; O -1.195 0.177 1.768; O 1.718 0.269 1.278; O -0.040 2.107 -0.292; O 0.311 -2.072 0.328; O 1.251 -0.233 -1.744; H -0.408 -2.461 -0.248; H -0.703 0.374 2.581; H -1.899 0.845 1.721; H 2.458 -0.334 1.103; H 2.104 1.159 1.266; H -0.108 2.613 0.532; H -0.912 2.227 -0.769; H 0.121 -2.360 1.234; H 1.066 0.403 -2.454; H 2.204 -0.163 -1.578", "its_clusters_with_outer_waters": [{"hydrogen_bonds_given_to_the_outer_waters": 8, "hydrogen_bonds_taken_from_them": 5, "ωB97M-V_charge_on_them_e": 0.32, "B3LYP-D4_bonds_to_the_centre_Å": {"amide N of C₄H₄NO₂": [2.184], "H₂O": [2.117, 2.132, 2.137, 2.142, 2.176]}, "ωB97M-V_chemical_potential_less_that_with_no_outer_waters_kJ_per_mol": -17.8}], "the_first_cluster's_B3LYP-D4_atoms_Å": "Co 0.000 0.000 0.000; O -1.802 2.177 -1.979; C -2.368 1.068 -1.848; C -3.732 0.765 -2.429; C -3.951 -0.697 -2.054; C -2.691 -1.054 -1.292; O -2.468 -2.179 -0.821; N -1.830 0.010 -1.192; H -4.467 1.456 -1.989; H -3.711 0.954 -3.513; H -4.823 -0.866 -1.403; H -4.051 -1.370 -2.920; O -1.147 0.408 1.732; O 1.763 -0.033 1.275; O 0.341 2.058 -0.439; O -0.134 -2.103 0.383; O 1.083 -0.472 -1.780; H -1.016 -2.304 -0.036; H -0.675 0.200 2.566; H -1.512 1.323 1.845; H 2.466 -0.691 1.050; H 2.227 0.831 1.409; H 0.338 2.695 0.318; H -0.420 2.292 -1.030; H -0.207 -2.389 1.333; H 0.845 0.158 -2.503; H 2.066 -0.420 -1.718; O 0.614 -0.466 3.696; H 1.024 -0.047 4.467; H 1.216 -0.309 2.927; O 0.379 1.338 -3.732; H -0.326 1.821 -3.261; H 1.089 1.989 -3.848; O 0.570 3.774 1.666; H 1.394 3.327 1.953; H -0.184 3.439 2.191; O 3.828 -0.181 -1.566; H 3.968 -0.799 -0.808; H 4.387 -0.503 -2.288; O -0.321 -2.910 2.964; H 0.302 -3.629 3.148; H 0.058 -2.115 3.408; O 3.026 2.452 -1.078; H 2.053 2.319 -1.023; H 3.378 1.560 -1.290; O 2.963 2.388 1.641; H 3.814 2.424 2.102; H 3.160 2.516 0.676; O -2.040 2.921 2.138; H -2.320 3.405 1.314; H -2.760 3.032 2.776; O -2.599 4.236 -0.172; H -2.418 3.572 -0.867; H -1.817 4.837 -0.198; O 1.947 -3.642 -0.494; H 1.144 -3.112 -0.261; H 1.997 -3.612 -1.462; O -0.293 5.780 -0.022; H 0.226 5.787 -0.841; H 0.158 5.128 0.561; O 3.656 -1.851 0.552; H 4.295 -2.233 1.172; H 3.116 -2.604 0.188"}], "notes_on_the_results": {"doubts": ["C₄H₄NO₂⁻: In a cluster with outer waters: It has an imaginary wavenumber of 110i cm⁻¹, which was counted as real, so it may not be a minimum."]}, "run_times": ["a search by a learned potential (OrbMol-v2, with a cheap continuum), with single points by B3LYP-D4 in C-PCM water in PySCF, 4 runs (3 to 22 atoms): 18 to 286 s each on 8 vCPUs (AMD EPYC).", "relaxation of the likeliest forms by B3LYP-D4 in C-PCM water, in PySCF, 2 runs (22 atoms): 819 to 1,046 s each on 8 vCPUs (AMD EPYC, Intel Xeon).", "a search by a learned potential (OrbMol-v2, with a cheap continuum), with single points and forces by B3LYP-D4 in C-PCM water in PySCF (22 atoms): 264 s on 8 vCPUs (AMD EPYC).", "relaxation of the likeliest forms by B3LYP-D4 in C-PCM water, in PySCF, 2 runs (3 to 11 atoms): 17 to 37 s each on 4 vCPUs (AMD EPYC).", "vibrations by B3LYP-D4 in C-PCM water, in PySCF, 2 runs (3 to 11 atoms): 5 to 181 s each on 4 vCPUs (AMD EPYC).", "def2-TZVPD single points in PySCF, in four functionals in SMD water, and in ωB97M-V also in C-PCM and a vacuum, 7 runs (3 to 24 atoms): 11 to 1,649 s each on 4 vCPUs (AMD EPYC, Intel Xeon).", "vibrations by B3LYP-D4 in C-PCM water, in PySCF, 4 runs (16 to 27 atoms): 251 to 1,635 s each on 16 vCPUs (AMD EPYC, Intel Xeon).", "a search of outer waters by a learned potential (OrbMol-v2, with a cheap continuum), 7 runs (47 to 63 atoms): 652 to 1,299 s each on 32 vCPUs (AMD EPYC, Intel Xeon).", "relaxation with outer waters by B3LYP-D4 in C-PCM water, in PySCF, 6 runs (47 to 55 atoms): 561 to 1,806 s each on 16 vCPUs (AMD EPYC, Intel Xeon).", "vibrations with outer waters by B3LYP-D4 in C-PCM water, in PySCF, 17 runs (47 to 63 atoms): 1,474 to 5,374 s each on 32 vCPUs (AMD EPYC, Intel Xeon).", "def2-TZVPD single points in PySCF, in three functionals in SMD water, 6 runs (47 to 55 atoms): 694 to 1,709 s each on 16 vCPUs (AMD EPYC, Intel Xeon).", "a search by a learned potential (OrbMol-v2, with a cheap continuum), with single points and forces by B3LYP-D4 in C-PCM water in PySCF (27 atoms): 1,242 s on 16 vCPUs (AMD EPYC).", "relaxation of the likeliest forms by B3LYP-D4 in C-PCM water, in PySCF (27 atoms): 2,357 s on 16 vCPUs (Intel Xeon).", "def2-TZVPD single points in PySCF, in four functionals in SMD water, and in ωB97M-V also in C-PCM and a vacuum, 3 runs (27 atoms): 848 to 1,000 s each on 8 vCPUs (AMD EPYC).", "relaxation with outer waters by B3LYP-D4 in C-PCM water, in PySCF (63 atoms): 1,464 s on 32 vCPUs (AMD EPYC).", "def2-TZVPD single points in PySCF, in three functionals in SMD water (63 atoms): 1,628 s on 32 vCPUs (AMD EPYC)."]}